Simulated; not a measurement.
{"formula": "Eu2O2Br", "space_group": "C2/m", "property": "Bader charges", "method": {"name": "r²SCAN, with Bader's analysis of the density", "program": "our DFT code", "known_error": "In our tests on over 100 crystals, our DFT code's and VASP's mean charges of an element differed by 0.01 e in the median, and by about 0.3 e at most, in perchlorates, where our DFT code's match a calculation with all the electrons."}, "notes": ["Sites are numbered by element in the order of the structure's list, and are given only where an element's atoms differ by 0.05 e or more.", "A Bader charge is not an oxidation state: in a salt it's usually smaller, and in an alloy it also counts how the atoms share the space.", "Our own script averages the atoms' charges, and gives any maximum of the density on a bond between two like atoms of a non-metal or metalloid to those atoms.", "Electrons between the atoms, as in an electride, count as an atom's unless the density has a maximum there.", "The remaining notes are on the crystal's structure and ground state.", "A real form can lie above another if it is made at high pressure or temperature. DFT can also misrank two forms, as r²SCAN puts rutile above anatase, and hcp Co above bcc.", "r²SCAN can make the volume of a compound of divalent Eu 5% too small. It also binds trivalent Eu too weakly, by about 0.6 eV for each Eu atom beyond its usual error, in our test against measurement.", "r²SCAN can choose the wrong magnetic order in a metal."], "caution": "The crystal's structure or ground state is in some doubt; see the notes after the results.", "structure": {"cell": {"a": 12.841, "b": 3.979, "c": 9.668, "beta": 122.85}, "sites": [["Eu", "4i", 0.0448, 0, 0.3029], ["Eu", "4i", 0.3404, 0, 0.9462], ["O", "4i", 0.1473, 0, 0.9253], ["O", "4i", 0.45, 0, 0.8154], ["Br", "4i", 0.3297, 0, 0.3767]], "relaxed_in": "r²SCAN", "starting_structure": "a calculated one from the Materials Project"}, "values": {"mean_charges_e": {"Eu": 1.8, "O": -1.39, "Br": -0.82}, "charges_of_unlike_sites_e": {"Eu1": 1.74, "Eu2": 1.86}, "mean_basin_volumes_Å3": {"Eu": 18.4, "O": 15.4, "Br": 36.2}}, "ground_state": {"method": "r²SCAN", "program": "our DFT code", "energy_above_hull_meV_per_atom": 39, "magnetic_order": "ferromagnetic", "kind_of_order_is_decided_in_this_method": false}, "notes_on_the_results": {"notes": ["The remaining notes are on the crystal's structure and ground state.", "The crystal lies 39 meV per atom above another structure of this formula, one built by analogy with a form of Tm₂O₂Te, in space group P-3m1.", "Its Eu has a moment of about 6 μB, which marks it as trivalent, or nearly so. The real trivalent ion has no moment in its ground state, since its orbital moment, which is left out here, cancels its spin. r²SCAN also puts its one empty majority-spin 4f level at or just above the Fermi level, which closes any real gap or makes it far too narrow.", "The magnetic order is undecided, since the lowest states are too close to rank with confidence.", "r²SCAN puts europium's filled 4f states too high, which often closes a gap, and then makes its magnetic order unreliable. In that functional the crystal's electrons nearly fill whole bands, so the real one may well be a semiconductor."]}, "run_times": {"this_property": ["Our DFT code, r²SCAN single point with Bader charges (10 atoms, 450 k-points, spin-polarised): 1.9 min on 16 vCPUs (AMD EPYC)."]}}